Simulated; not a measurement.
{"formula": "Na4Zr2Si3O12", "space_group": "R-3c", "property": "effective masses", "method": {"name": "r²SCAN without spin–orbit coupling or phonons, as the bare bands' conductivity masses, averaged over each edge's carriers at 300 K", "program": "The DFT code and BoltzTraP2 26.3.1", "known_error": "In our tests against HSE06 with spin–orbit coupling, r²SCAN's mean masses were 8% off for the electrons of 12 semiconductors and 13% off for the holes of nine, which were mostly too light."}, "notes": ["A carrier's mass is the harmonic mean over directions.", "The distance to the next band is the least at one k-point, among the states within 0.1 eV of the edge.", "The remaining notes are on the crystal's structure and ground state.", "A measured crystal that otherwise matches it is reported with a distortion to a lower symmetry, which the calculated one lacks.", "The gap in r²SCAN is typically 20 to 30% too narrow, by our tests."], "structure": {"cell": {"a": 9.224, "c": 21.989}, "sites": [["Na", "6b", 0, 0, 0], ["Na", "18e", 0.3675, 0, 0.25], ["Zr", "12c", 0, 0, 0.146], ["Si", "18e", 0.7022, 0, 0.25], ["O", "36f", 0.012, 0.2003, 0.6902], ["O", "36f", 0.0176, 0.1844, 0.417]], "relaxed_in": "r²SCAN", "starting_structure": "a calculated one from the Materials Project"}, "values": {"electron_mass_mₑ": 0.59, "electron_masses_by_direction_mₑ": {"in the ab plane": 0.57, "along c": 0.64}, "electron_density_of_states_mass_mₑ": 0.56, "effective_density_of_conduction_states_at_300_K_per_cm3": 1.1e+19, "conduction_bottom_at": "Γ", "distance_to_the_next_conduction_band_eV": 0.07, "hole_mass_mₑ": 2.2, "hole_masses_by_direction_mₑ": {"in the ab plane": 1.7, "along c": 6.7}, "hole_density_of_states_mass_mₑ": 2.5, "effective_density_of_valence_states_at_300_K_per_cm3": 9.9e+19, "valence_top_at": "Γ", "distance_to_the_next_valence_band_eV": 0.03}, "ground_state": {"method": "r²SCAN", "program": "dft", "energy_above_hull_meV_per_atom": 2, "magnetic_order": "none"}, "run_times": {"this_property": ["r²SCAN single point with band energies, 6 runs (42 atoms, 3×3×3 k-mesh): from 9 s (bands at 16 k-points) to 74 s (bands at 320 k-points) on 16 vCPUs (AMD EPYC), summing to 3.7 min.", "BoltzTraP2, band interpolation and Boltzmann transport (42 atoms, 13 bands, 222 irreducible k-points): 7 s on 4 vCPUs (AMD EPYC).", "Together these used 60 vCPU-minutes."]}}